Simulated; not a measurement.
{"formula": "WPt12Sn3", "space_group": "P4/mmm", "property": "orbital make-up of the electronic states", "method": {"name": "r²SCAN, with Löwdin's projections of the states", "program": "our DFT code", "known_error": "In our tests on 61 crystals, our DFT code and VASP agreed within 0.05 eV on a centre and 1 point on a share nine times in ten, but another choice of orbitals often changes a share by 10 to 60% of itself, and typically moves a centre by 0.1 eV, or by 0.3 for an early metal's d and 0.7 for a metal's p."}, "notes": ["Our DFT code projects the states on free atoms' orbitals, made orthogonal by Löwdin's method, and our own script averages over energy, so counts and shares are approximate.", "A shell's centre is the mean energy of the middle 80% of its filled states, over all its element's atoms, and its marks are the means around their 10% and 90% points. Its count includes its share of the bonds, so a formally empty shell has one too.", "Energies are from the Fermi level, and states are counted down to −12 eV, or −17 for W 5d, Sn 5s and Sn 5p. A shell may have gaps between its marks, so its centre is a mean and needn't be a level. Weight in a distant band can pull a mark far out, and the centre too.", "Densities of states are of both spins, and are converged to about 5%, except beside narrow peaks and in dips. Those at the Fermi level are averaged over about 0.1 eV, so beside a steep edge they take in its tail.", "The rest of the states lies in shells that aren't named, such as most elements' outer s, or in no orbital, as between the atoms. Most metals' empty p shells aren't projected on, so their neighbours' counts and shares take in part of that weight.", "These states are calculated without spin–orbit coupling, which would split Pt 5d, Sn 5p and W 5d.", "The remaining notes are on the crystal's structure and ground state.", "r²SCAN can give a metal moments that are too large, or that the real one lacks, and can choose the wrong order."], "caution": "The crystal's structure or ground state is in some doubt; see the notes after the results.", "values": {"filled_shells": {"W 5d": {"electrons_per_atom": 4.7, "centre_eV": -4.12, "lower_mark_eV": -7.1, "upper_mark_eV": -0.6}, "Pt 5d": {"electrons_per_atom": 9.0, "centre_eV": -3.91, "lower_mark_eV": -6.5, "upper_mark_eV": -1.5}, "Sn 5s": {"electrons_per_atom": 1.4, "centre_eV": -8.71, "lower_mark_eV": -11.1, "upper_mark_eV": -1.9}, "Sn 5p": {"electrons_per_atom": 2.5, "centre_eV": -5.64, "lower_mark_eV": -8.1, "upper_mark_eV": -2.3}}, "states_at_the_fermi_level_per_eV_per_atom": 0.39, "mean_states_per_eV_per_atom_in_ranges_from_the_fermi_level": {"−1.5 to 0 eV": 0.48, "−0.3 to 0 eV": 0.31, "0 to 0.3 eV": 0.61, "0 to 1.5 eV": 0.63}, "shares_at_the_fermi_level_percent": {"Pt 5d": 54, "W 5d": 26, "Sn 5p": 14, "Sn 5s": 1, "the rest": 5}, "states_at_the_fermi_level_per_eV_per_atom_of_its_element": {"W 5d": 1.61, "Pt 5d": 0.29, "Sn 5s": 0.017, "Sn 5p": 0.29}}, "structure": {"cell": {"a": 3.996, "c": 16.133}, "sites": [["W", "1a", 0, 0, 0], ["Pt", "1c", 0.5, 0.5, 0], ["Pt", "1d", 0.5, 0.5, 0.5], ["Pt", "2h", 0.5, 0.5, 0.2449], ["Pt", "4i", 0, 0.5, 0.1173], ["Pt", "4i", 0, 0.5, 0.3735], ["Sn", "1b", 0, 0, 0.5], ["Sn", "2g", 0, 0, 0.251]], "relaxed_in": "r²SCAN", "starting_structure": "a calculated one from the Alexandria database"}, "ground_state": {"method": "r²SCAN", "program": "our DFT code", "energy_above_hull_meV_per_atom": 50, "magnetic_order": "ferromagnetic", "kind_of_order_is_decided_in_this_method": false}, "notes_on_the_results": {"notes": ["Within 1.5 eV of the Fermi level the density of states, per eV and atom and averaged over about 0.1 eV, is highest (0.92) at +0.75 eV. It stays above half of that from +0.08 to +1.13 eV. Within 1.5 eV of the Fermi level it is lowest (0.29) at −0.15 eV.", "The remaining notes are on the crystal's structure and ground state.", "The magnetic order is undecided, since the lowest states are too close to rank with confidence.", "The ground state leaves out spin–orbit coupling, which is strong on W, and can change or remove the moments, and with them the order and any gap.", "A further run with spin–orbit coupling ended with markedly other moments than the ground state's, which may or may not be the coupling's doing."]}, "run_times": {"this_property": ["Our DFT code, r²SCAN single point with density of states (16 atoms, 243 k-points, 1,156-point k-mesh for the density of states, spin-polarised): 1.7 min on 16 vCPUs (Intel Xeon)."]}}